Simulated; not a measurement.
{"formula": "HfZr3Co2", "space_group": "Fmm2", "property": "magnetic moments under pressure", "method": {"name": "r²SCAN, from cells of slightly less and more volume with the shape and atoms relaxed, at 0 K", "program": "dft", "known_error": "In our tests of r²SCAN on three strongly magnetic metals, the net moment's fall with pressure was within 12% of the measured one in two of them, but three times too small in YFe₂, and in 29 crystals whose d ln m/d ln V was 1 or more, another meta-GGA found no magnetic order in half, and typically differed by a factor of two in the rest."}, "notes": ["The values leave out spin–orbit coupling.", "The remaining notes are on the crystal's structure and ground state.", "r²SCAN puts the magnetic metals Cr, Fe and Co too low in energy beside many of their compounds, so one that has been made can seem unstable, most of all where that element is among its competing phases.", "r²SCAN can give a metal moments that are too large, or that the real one lacks, and can choose the wrong order."], "structure": {"cell": {"a": 5.582, "b": 8.859, "c": 8.953}, "sites": [["Hf", "4a", 0, 0, 0], ["Zr", "4a", 0, 0, 0.3515], ["Zr", "8c", 0, 0.1751, 0.676], ["Co", "8b", 0.25, 0.25, 0.4272]], "relaxed_in": "r²SCAN", "starting_structure": "a calculated one from the Open Quantum Materials Database"}, "values": {"log_moment_slope_with_log_volume": 5.0, "hydrostatic_bulk_modulus_GPa": 113}, "ground_state": {"method": "r²SCAN", "program": "dft", "energy_above_hull_meV_per_atom": 68, "magnetic_order": "antiferromagnetic"}, "notes_on_the_results": {"notes": ["With 2% less and more volume (steps of 0.02 in ln V), and the shape and atoms relaxed, in the same magnetic order, the pressure changes by +2.34 and −2.18 GPa, which is a bulk modulus of 113 GPa. Each 1% of volume changes a by 0.43%, b by 0.30% and c by 0.27%.", "The integral of the spin density's size, which is 0.41 μB per atom, changes by −10.24% when squeezed and by +9.76% when stretched, so d ln m/d ln V is 5.00."]}, "run_times": {"this_property": ["r²SCAN relaxation in a fixed cell, 6 runs (12 atoms, 384 k-points, spin-polarised): from 70 s (3 steps) to 3.2 min (4 steps) on 16 vCPUs, summing to 9.9 min."]}}